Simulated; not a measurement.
{"formula": "BaYCuTeS2", "space_group": "Cmcm", "property": "refractive index and optical absorption", "method": {"name": "r²SCAN+rVV10 by independent particles, moved to HSE06's gap, without excitons, local fields, phonons or spin–orbit coupling", "program": "dft", "known_error": "In our tests on 54 crystals with direct gaps over 1.2 eV, it missed the refractive index measured below the gap by 3% on average, while Abbe numbers were about a quarter too high, and absorption near the edge was often only half the measured."}, "notes": ["If p, d or f levels of Te form a band edge, spin–orbit coupling mixes them, which can brighten a weak or forbidden transition, though not one that parity forbids, and can shrink the spread between polarisations.", "The onsets share the error of HSE06's gap. In our tests on 80 compounds of Cu or Ag, HSE06 missed the measured gap by 0.35 eV on average, and was usually too narrow.", "Coordinates of k are in the reciprocal axes of the conventional cell.", "The remaining notes are on the crystal's structure and ground state.", "r²SCAN+rVV10 puts Cu's and Ag's filled d levels too high, so such a compound's gap is typically 0.6 to 1.1 eV too narrow, and can close."], "caution": "Some of these results are doubtful; see the notes after them.", "values": {"refractive_index_at_long_wavelengths": 2.52, "electronic_permittivity": 6.33, "refractive_index_at_589_nm": 2.73, "refractive_index_at_589_nm_by_polarisation": {"along a": 2.76, "along b": 2.67, "along c": 2.78}, "birefringence_at_long_wavelengths": 0.082, "birefringence_at_589_nm": 0.103, "abbe_number": null, "onset_of_direct_absorption_at_1_per_μm_eV": 2.42, "onset_above_band_gap_eV": 1.03, "onset_of_direct_absorption_at_10_per_μm_eV": 3.41, "direct_absorption_at_589_nm_per_μm": 0.61, "efficiency_of_an_ideal_solar_cell_0.5_μm_thick_by_direct_absorption_percent": 12.5}, "structure": {"cell": {"a": 4.093, "b": 14.381, "c": 10.97}, "sites": [["Ba", "4c", 0, 0.2197, 0.25], ["Y", "4a", 0, 0, 0], ["Cu", "4c", 0, 0.5239, 0.25], ["Te", "4c", 0, 0.9099, 0.25], ["S", "8f", 0, 0.3838, 0.5758]], "relaxed_in": "r²SCAN+rVV10", "starting_structure": "a calculated one from the Open Quantum Materials Database"}, "ground_state": {"method": "r²SCAN+rVV10", "program": "dft", "energy_above_hull_meV_per_atom": 66, "magnetic_order": "none"}, "notes_on_the_results": {"notes": ["Every transition is moved up by 0.52 eV, which makes the least direct gap 1.49 eV, as in HSE06. The band gap in HSE06 is 1.39 eV, and without phonons nothing is absorbed between the two.", "The transition across r²SCAN+rVV10's least direct gap, at the zone-boundary point k = (0, 1, 0), is weak: its Kane energy 2|p|²/m is 0.06 eV, as a mean over polarisations (0.17 along a, 0.00 along b and 0.00 along c). The first transition at that point whose mean Kane energy is 1 eV or more lies 2.00 eV higher.", "Direct absorption that is under 1 per μm, but can still matter in a thick piece, begins at the least direct gap of 1.49 eV.", "Some polarisation reaches 1 per μm at 1.99 eV, and at 2.87 eV all of them do, a spread of 0.89 eV. By axis, it is first reached at 1.99 eV along a, 2.39 eV along b and 2.87 eV along c. In between, the strongest absorption falls back to 1.1 per μm, at 2.39 eV.", "Up to 8 eV, the mean ε₂, smoothed, has peaks of 11 at 4.0 eV and 7.5 at 6.9 eV.", "Light of 589 nm lies above the direct gap, so the index there is the real part of a complex one, which we haven't tested and which can change fast with the wavelength. The mean index rises by 0.1749 from 656 to 486 nm, for an Abbe number of 9.9, which doesn't count, since the crystal absorbs at or near those wavelengths.", "Sunlight (AM1.5G) offers 33.4 mA/cm² above the band gap of 1.39 eV, of which a film 500 nm thick on a mirror, with no reflection at its front, absorbs 12.7 by direct transitions. With only the radiative loss of a perfect absorber with that gap, a film's efficiency would be 12.5%.", "Spin–orbit coupling, which is left out, narrows the least direct gap by 0.08 eV, and may move the onsets by as much."]}, "run_times": {"this_property": ["HSE06 single point with band energies (12 atoms, 81 k-points, bands at 3 k-points): 44 s on 16 vCPUs (AMD EPYC).", "HSE06 single point (12 atoms, 81 k-points): 2.3 min on 16 vCPUs (AMD EPYC).", "r²SCAN+rVV10 single point with independent-particle optics, 2 runs (12 atoms, 120 k-points): 60 s (1 k-point for the optics, 39 empty bands) and 14 min (79 empty bands) on 4 vCPUs (AMD EPYC).", "Together these used 1.8 vCPU-hours."]}}